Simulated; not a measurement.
{"formula": "Sr2VS4", "space_group": "Pnn2", "property": "relaxed structure and formation energy", "method": {"name": "r²SCAN+rVV10", "program": "dft"}, "notes": ["A learned potential took the relaxation's first steps, and DFT finished it. No distortion of lower symmetry was looked for, except any that an order of spins or orbitals brings, so the crystal may be unstable against one.", "The hull is built from a list of measured and predicted phases of these elements, in the same method. Most of those were relaxed by a learned potential and then loosely by DFT, which in a few left the potential's cell as it was.", "In our tests the cohesive energies of 22 transition metals missed by 0.4 eV per atom on average, and a compound carries its elements' errors in proportion.", "A label such as Sr1 counts that element's sites, in the structure's order.", "Our list of phases has no other structure of this formula, so none was compared.", "Without a U, the gap in r²SCAN+rVV10 of a compound with moments on an open d shell can be several times too narrow.", "r²SCAN+rVV10 can choose the wrong magnetic order, or give one to a crystal that really has none."], "caution": "Some of these results are doubtful; see the notes after them.", "values": {"formation_energy_eV_per_atom": -1.786, "energy_above_hull_meV_per_atom": 92, "cohesive_energy_eV_per_atom": 4.8, "band_gap_eV": 0.33, "gap_is_direct": true, "least_direct_gap_eV": 0.33, "density_g_per_cm3": 3.31, "volume_Å3_per_atom": 25.4, "magnetic_order": "ferromagnetic", "kind_of_order_is_decided_in_this_method": false, "net_moment_μB_per_formula_unit": 1.0, "dimensions_of_bonding": 3, "is_polar": true, "nearest_neighbours_Å": {"V–S": 2.19, "Sr–S": 2.86}, "neighbours": {"Sr1": "8 S at 2.91 to 3.33 Å [SrS₈ triangular dodecahedron]", "Sr2": "8 S (6 at 2.90 to 3.06 and 2 at 3.74 Å) and 2 V at 3.70 Å", "Sr3": "7 S at 2.86 to 3.38 Å", "V": "4 S (1 at 2.19, 2 at 2.22 and 1 at 2.23 Å) [VS₄ tetrahedron, angles 106 to 113°]", "S1 and S4": "1 V at 2.22 to 2.23 Å and 4 Sr at 3.03 to 3.33 Å", "S2": "1 V at 2.19 Å and 4 Sr at 3.04 to 3.74 Å", "S3": "1 V at 2.22 Å and 3 Sr (1 at 2.86, 1 at 2.90 and 1 at 2.91 Å)"}, "shortest_distances_of_other_pairs_Å": {"Sr–V": 3.65, "Sr–Sr": 3.99}, "lowest_mixture_of_other_formulas": [{"formula": "SrS", "space_group": "Fm-3m", "share_of_atoms": 0.571, "formation_energy_eV_per_atom": -2.489, "structure_is_from": "the Materials Project"}, {"formula": "V5S8", "space_group": "C2/m", "share_of_atoms": 0.309, "formation_energy_eV_per_atom": -1.218, "structure_is_from": "the Materials Project"}, {"formula": "VS4", "space_group": "C2/c", "share_of_atoms": 0.119, "formation_energy_eV_per_atom": -0.661, "structure_is_from": "the Materials Project"}], "energy_above_that_mixture_meV_per_atom": 92}, "structure": {"cell": {"a": 9.695, "b": 10.181, "c": 7.206}, "sites": [["Sr", "2a", 0, 0, 0], ["Sr", "2b", 0, 0.5, 0.449], ["Sr", "4c", 0.2456, 0.1903, 0.527], ["V", "4c", 0.2447, 0.7751, 0.5187], ["S", "4c", 0.0605, 0.784, 0.3365], ["S", "4c", 0.0666, 0.2761, 0.8515], ["S", "4c", 0.2388, 0.5817, 0.6611], ["S", "4c", 0.2403, 0.9313, 0.7353]], "relaxed_in": "r²SCAN+rVV10", "before_relaxation": {"source": "a calculated one from the Open Quantum Materials Database", "space_group": "Ama2", "cell": {"a": 9.829, "b": 10.272, "c": 7.219}, "sites": [["Sr", "4a", 0, 0, 0], ["Sr", "4b", 0.25, 0.1871, 0.4484], ["V", "4b", 0.25, 0.273, 0.9583], ["S", "4b", 0.25, 0.0813, 0.8159], ["S", "4b", 0.25, 0.4269, 0.7396], ["S", "8c", 0.0667, 0.2777, 0.136]]}}, "notes_on_the_results": {"notes": ["Opposed spins lay about as low or lower in the rougher runs, and that order may not have been relaxed in the structure by which parallel spins then gained, so the kind of order isn't decided.", "The crystal's relaxation began in space group Ama2 with 14 atoms in the primitive cell, and didn't keep that symmetry.", "Through their 8 S, Sr1 and Sr2 each share faces with 2 Sr, edges with 6 Sr and 2 V, and corners with 4 Sr and 4 V. Through its 7 S, Sr3 shares faces with 2 Sr, edges with 4 Sr and 2 V, and corners with 6 Sr and 3 V. Through its 4 S, V shares edges with 4 Sr, and corners with 7 Sr.", "The formation energy is relative to fcc Sr (ferromagnetic in r²SCAN+rVV10, unlike the real metal; the moments lower that metal by about 8 meV per Sr atom), bcc V and orthorhombic S₈.", "The band gap is direct, at the zone-boundary point k = (0.5, 0.5, 0.5). Both edges of the gap belong to the majority spin. Here k is in the reciprocal axes of the conventional cell."], "on_the_method": {"known_error": "On compounds with a large volume per atom in our tests, it missed measured formation enthalpies by 0.06 eV per atom and volumes by 1.7% on average. Its competing phases and elements may have used any of our builds. Put on one zero, their energies agreed within 0.13 meV per atom in nine of ten, but about one magnetic run in fifty ended in another state."}}, "run_times": {"relaxation_and_ground_state": ["The learned potential PET-OMat, first guess at the structure, which DFT may not use (14 atoms): 7 s on 4 vCPUs (Intel Xeon).", "r²SCAN+rVV10 single point, 2 runs (14 atoms): 17 s (96 k-points, light settings) and 27 s (32 k-points, spin-polarised) on 4 vCPUs (AMD EPYC).", "r²SCAN+rVV10 single point, 22 runs (spin-polarised): from 6 s (14 atoms, 96 k-points, light settings) to 2.1 min (56 atoms, 4×4×4 k-mesh) on 16 vCPUs, summing to 14 min.", "r²SCAN+rVV10 relaxation, 2 runs (spin-polarised): 25 s (14 atoms, 108 k-points, 5 steps) and 99 s (56 atoms, 16 k-points, 6 steps) on 16 vCPUs (AMD EPYC).", "r²SCAN+rVV10 single point with band energies, 2 runs (28 atoms, 54 k-points, spin-polarised): 68 s (bands at 22 k-points) and 76 s (bands at 55 k-points) on 16 vCPUs (AMD EPYC).", "Together these used 5.0 vCPU-hours."]}}